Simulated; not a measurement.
{"formula": "Pb5Ti5O14", "space_group": "P1", "property": "point defect", "of": {"defect": "O vacancy", "site": ["O", "1a", 0.7962, 0.8851, 0.5879]}, "method": {"name": "r²SCAN supercell at one k-point, searched from several starting structures in PBEsol, corrected for its size, and set against HSE06's band edges", "program": "VASP 6.6.1, with our DFT code for the band edges and the permittivity, and pydefect 0.10.1 for the correction", "known_error": "Seven anion vacancies' levels were 0.6 eV from measured ones on average; formation energies were 0.5 eV off for Schottky and Frenkel pairs, nearly all in halides, and a like calculation of neutral oxygen vacancies was 0.8 eV off."}, "notes": ["Charges from +4 to −2 were calculated, in a supercell of 72 atoms whose images lie 9.8 Å apart. There, at one mean-value k-point, away from Γ, VASP relaxed 22 defect structures with PBEsol, and then, with r²SCAN, the best at each charge that the defect held. A relaxation stops, often at its first step in the second functional, once it is predicted to gain under 4 meV more in the first or 8 meV in the second, and that gain is counted. One that runs out of steps may have up to 50 meV left. The size correction (after Kumagai and Oba) uses a static permittivity of 18 to 66 by axis. Of three sites it is on the one that is lowest at a charge of 0, by 0.19 and 0.19 eV in PBEsol. Its other charges were started only there, and on another site its levels may differ. Of the 14 sites that O has, only three were calculated."], "caution": "Some of these results are doubtful; see the notes after them.", "structure": {"cell": {"a": 6.003, "b": 7.093, "c": 8.505, "alpha": 77.42, "beta": 72.6, "gamma": 82.58}, "sites": [["Pb", "1a", 0, 0, 0], ["Pb", "1a", 0.1799, 0.8269, 0.6375], ["Pb", "1a", 0.4112, 0.6271, 0.2199], ["Pb", "1a", 0.6113, 0.429, 0.8156], ["Pb", "1a", 0.8039, 0.2216, 0.4088], ["Ti", "1a", 0.0509, 0.5223, 0.0145], ["Ti", "1a", 0.226, 0.3504, 0.602], ["Ti", "1a", 0.4351, 0.1352, 0.2098], ["Ti", "1a", 0.6155, 0.9598, 0.7982], ["Ti", "1a", 0.8335, 0.7419, 0.4054], ["O", "1a", -0.0089, 0.2037, 0.6751], ["O", "1a", -0.0026, 0.6831, 0.1817], ["O", "1a", 0.0916, 0.5857, 0.4852], ["O", "1a", 0.1903, 0.4918, 0.7851], ["O", "1a", 0.2039, 0.9879, 0.285], ["O", "1a", 0.3009, 0.3761, 0.0868], ["O", "1a", 0.3989, 0.2881, 0.3832], ["O", "1a", 0.4219, 0.7766, 0.8882], ["O", "1a", 0.4803, 0.1863, 0.6861], ["O", "1a", 0.6016, 0.0802, 0.9836], ["O", "1a", 0.6103, 0.5847, 0.4809], ["O", "1a", 0.6917, 0.9776, 0.2868], ["O", "1a", 0.7962, 0.8851, 0.5879], ["O", "1a", 0.7973, 0.3976, 0.0805]], "relaxed_in": "r²SCAN", "starting_structure": "a calculated one from the Alexandria database"}, "values": {"host_band_gap_eV": 1.38, "stable_charges": [4, 2, 0], "further_charges_may_be_stable": true, "transition_levels": [{"charges": "+4/+2", "above_valence_band_eV": 0.4, "below_conduction_band_eV": 0.98}, {"charges": "+2/0", "above_valence_band_eV": 0.56, "below_conduction_band_eV": 0.82}], "formation_energy_with_fermi_level_at_valence_band_top_eV": {"+4": 0.5, "+3": 1.05, "+2": 1.31, "0": 2.43}, "formation_energy_with_fermi_level_in_mid_gap_eV": 2.43, "growth_for_these_energies": {"favours_the_defect": "most", "chemical_potentials_from_elements_at_0_K_eV": {"O": -2.7}, "in_equilibrium_with": ["the phases into which the crystal would decompose, in its place", "elemental Pb", "solid PbTiO₃ from the Materials Project", "solid PbTi₃O₇ from the Materials Project"]}}, "ground_state": {"method": "r²SCAN", "program": "our DFT code", "energy_above_hull_meV_per_atom": 104, "magnetic_order": "none"}, "notes_on_the_results": {"notes": ["Aligned by the mean electrostatic potential, HSE06's valence-band top lies 0.13 eV below r²SCAN's, and its conduction-band bottom 0.55 eV above r²SCAN's, whose gap is 0.70 eV with the supercell's settings. These values leave out spin–orbit coupling, which widens the ground state's gap by 0.06 eV. Unless it is said below, a deep level stays put while those edges move, so its depth changes by that edge's shift.", "The level (+4/+2) takes more than one electron at once (negative U), and there the charge +3 lies 0.14 eV higher. The level (+2/0) is where those two charges cross, but the charge +1 may be stable between them, since its electron might trap itself in so polar a crystal, and no distortion that would trap it was calculated. The charge of 0 may not be stable at all, since the state at a charge of +1 may lie lower.", "At a charge of 0, its 2 nearest Ti (at first 1.94 to 1.98 Å away) move about 0.1 Å outwards. At a charge of +2, its 2 nearest Ti (at first 1.94 to 1.98 Å away) move about 0.2 Å outwards. At a charge of +4, its 2 nearest Ti (at first 1.94 to 1.98 Å away) move about 0.2 Å outwards.", "These energies put the crystal 104 meV per atom above its competing phases of other formulas, so it is taken as level with them, which narrows the chemical potentials' range or fixes them.", "At a charge of +4 the defect can capture an electron from the conduction-band bottom, which frees 0.83 eV. Its luminescence isn't settled, since with the atoms held the charge of +3 didn't stay on the defect, so these numbers are only for information. The atoms then move, by 9.8 amu^½ Å in mass-weighted distance, and give 0.29 eV to phonons, so the emission peaks at 0.55 eV. Of that relaxation, 0.05 eV is the correction for the cell's size, mostly for the ions' polarisation beyond it. The motion and its forces are only those within the cell. By the forces that set off that motion, the phonons' mean energy is 26 meV, and so the Huang–Rhys factor is 11. That makes the band 0.20 eV wide at half its height in the cold, and 0.30 eV at 300 K. The two states' parabolas cross 0.26 eV up, which is the classical barrier to capture without light. Any error in HSE06's gap passes into these energies. This capture is at the level (+4/+3), 0.55 eV above the valence-band top and 0.83 eV below the conduction-band bottom. That isn't among the levels above, since the state at a charge of +3 misses being stable by 0.14 eV where it comes nearest. In that state, with one unpaired electron and 37% of the atoms' spin on two Ti, its 2 nearest Ti (at first 1.94 to 1.98 Å away) move about 0.2 Å outwards.", "These further numbers aren't settled. A state at a charge of +1 isn't counted, since a carrier might trap itself more deeply. If it is counted, then by r²SCAN's own states, at +4, +3, +2, +1 and 0, the metastable (+2/+1) lies 0.61 eV below the conduction-band bottom.", "O₂ is taken as no richer than at 1000 K and 1 bar, and all else is at 0 K. No growth is in equilibrium with so unstable a crystal. Its own atoms' chemical potentials are on average 0.10 eV higher than those that are used, and one element's may be many times that, which would shift the formation energies, but not the levels.", "The remaining notes are on the crystal's structure and ground state.", "At its size, the gap in r²SCAN is typically 20 to 40% too narrow, by our tests, and can be under half the real one."]}, "run_times": {"this_property": ["Our DFT code, r²SCAN single point (24 atoms, 32 k-points): 29 s on 4 vCPUs (AMD EPYC).", "Our DFT code, r²SCAN single point (24 atoms, 120 k-points): 26 s on 16 vCPUs (AMD EPYC).", "Our DFT code, HSE06 single point with band energies (24 atoms, 48 k-points, bands at 6 k-points): 5.8 min on 32 vCPUs (AMD EPYC).", "Our DFT code, r²SCAN single point with band energies (24 atoms, 60 k-points, bands at 4 k-points): 18 s on 16 vCPUs (AMD EPYC).", "Our DFT code, r²SCAN DFPT Γ-point phonons, permittivity and Born charges with their ground state (24 atoms, 75 k-points, further k-points of its own for the field's response): 4.3 min on 16 vCPUs (AMD EPYC).", "pydefect, finite-size charge corrections, 23 runs: 2 to 3 s each on 4 vCPUs (Intel Xeon), summing to 52 s.", "Its runs, timed or not, include those on the perfect crystal, and any on an element, but not those behind its hull of competing phases."]}}